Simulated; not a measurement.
{"formula": "Rb3TlPu2O9", "space_group": "P-3m1", "property": "electric field gradients and quadrupole couplings", "method": {"name": "r²SCAN+U (U = 1 eV on Pu)", "program": "dft", "known_error": "In our tests on 74 crystals, none a known magnet or with a U, 83 quadrupole couplings lay typically 10% from the measured ones, but small ones can be far off, and in four salts with nearly degenerate d orbitals Fe's Mössbauer splittings were mostly 1.6 to 3 times too large."}, "notes": ["The gradients are for atoms at rest. Vzz is the tensor's principal value of largest size. A coupling is the size of eQVzz/h, for the isotope's tabulated quadrupole moment Q (Stone, IAEA, INDC(NDS)-0833, 2021). A site's number counts its element's sites in the structure's order.", "Spin–orbit coupling is left out, which can move the gradients at and beside Tl and Pu. In our tests it moved some heavy elements' by next to nothing, and Bi's in Bi₂Se₃ by over half.", "We haven't compared a gradient at Tl with measurement, so the known error doesn't cover it.", "The gradients are those of the magnetic state, whose order, uneven filling of the orbitals or slight distortion can give a site a gradient or an asymmetry that the structure's symmetry forbids. Where it makes a site's atoms differ, the largest is given. An NQR line leaves out the hyperfine field of that order, which would split it.", "The remaining notes are on the crystal's structure and ground state.", "The ground state's two gaps alone don't show whether spin–orbit coupling has inverted the bands.", "With spin–orbit coupling a gap in r²SCAN+U is usually too narrow, unless the bands are inverted, so it needn't be nearer the real one than the gap without.", "r²SCAN+U can choose the wrong magnetic order, or give one to a crystal that really has none."], "caution": "The crystal's structure or ground state is in some doubt; see the notes after the results.", "structure": {"cell": {"a": 6.18, "c": 7.744}, "sites": [["Rb", "1a", 0, 0, 0], ["Rb", "2d", "1/3", "2/3", 0.348], ["Tl", "1b", 0, 0, 0.5], ["Pu", "2d", "1/3", "2/3", 0.8488], ["O", "3e", 0.5, 0, 0], ["O", "6i", 0.1864, 0.8136, 0.7041]], "relaxed_in": "r²SCAN+U (U = 1 eV on Pu)", "starting_structure": "a calculated one from the Alexandria database"}, "values": {"sites": {"Rb1": {"Vzz_1e21_V_per_m2": -0.25, "asymmetry": 0.0, "Vzz_axis": "along c", "isotope": "87Rb", "quadrupole_coupling_size_MHz": 0.81, "highest_NQR_line_MHz": 0.405}, "Rb2": {"Vzz_1e21_V_per_m2": 0.43, "asymmetry": 0.0, "Vzz_axis": "along c", "isotope": "87Rb", "quadrupole_coupling_size_MHz": 1.4, "highest_NQR_line_MHz": 0.7}, "Tl": {"Vzz_1e21_V_per_m2": -5.23, "asymmetry": 0.0}, "Pu": {"Vzz_1e21_V_per_m2": null}, "O1": {"Vzz_1e21_V_per_m2": 7.53, "asymmetry": 0.0, "isotope": "17O", "quadrupole_coupling_size_MHz": 4.66, "highest_NQR_line_MHz": 1.4}, "O2": {"Vzz_1e21_V_per_m2": 6.97, "asymmetry": 0.01, "isotope": "17O", "quadrupole_coupling_size_MHz": 4.31, "highest_NQR_line_MHz": 1.29}}}, "ground_state": {"method": "r²SCAN+U", "program": "dft", "energy_above_hull_meV_per_atom": 124, "magnetic_order": "antiferromagnetic", "kind_of_order_is_decided_in_this_method": false}, "notes_on_the_results": {"notes": ["In 10²¹ V/m², Vzz comes out as +19.3 (asymmetry 0.00) at Pu. That isn't given as a value, since the f shell may be partly filled, and this calculation can't be relied on for which of its orbitals are filled.", "The remaining notes are on the crystal's structure and ground state.", "The ground state's moments on plutonium are the spins alone, without the orbital moments that spin–orbit coupling brings. The real moments on plutonium, and their order, may be quite different, or they may vanish.", "The magnetic order is undecided, since a last start reached a state below the one that is given, and no other orders were tried there.", "Relaxed from the opposed order's symmetrised structure, with the net moment held at 4 μB in the primitive cell, the crystal reaches a state with parallel spins that lies 332 meV per Pu below the state that is given, with a gap of about 1.0 eV. That shifts atoms by up to 0.26 Å, and the gain includes any tilts or other moves that come with it. So it would distort, and the values are the undistorted crystal's.", "The electrons with a U may settle in several states, and this is the lowest that a search found in this cell."]}, "run_times": {"this_property": ["r²SCAN+U single point with electric field gradients (15 atoms, 144 k-points, spin-polarised): 2.7 min on 4 vCPUs (Intel Xeon)."]}}